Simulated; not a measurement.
{"formula": "ZrTi2Ni2Pd2As4", "space_group": "Pm", "property": "band gap", "method": {"name": "HSE06, without phonons or spin–orbit coupling", "program": "dft", "known_error": "In our tests HSE06 closed several narrow gaps, of up to 0.3 eV, and an optical one of 0.75 eV. A zero can also be false where the real crystal has a lower symmetry."}, "values": {"band_gap_eV": 0.0}, "structure": {"cell": {"a": 6.38, "b": 3.781, "c": 7.38, "beta": 90.66}, "sites": [["Zr", "1a", 0, 0, 0], ["Ti", "1b", 0.0759, 0.5, 0.3776], ["Ti", "1b", 0.5596, 0.5, 0.5013], ["Ni", "1a", 0.3762, 0, 0.2554], ["Ni", "1b", 0.1687, 0.5, 0.7456], ["Pd", "1a", 0.9082, 0, 0.6273], ["Pd", "1b", 0.6681, 0.5, 0.1231], ["As", "1a", 0.3007, 0, 0.5774], ["As", "1a", 0.7759, 0, 0.3183], ["As", "1b", 0.2856, 0.5, 0.0681], ["As", "1b", 0.7524, 0.5, 0.8002]], "relaxed_in": "r²SCAN", "starting_structure": "a calculated one from the Open Quantum Materials Database"}, "ground_state": {"method": "r²SCAN", "program": "dft", "energy_above_hull_meV_per_atom": 50, "band_gap_eV": 0.0, "magnetic_order": "none"}, "notes_on_the_results": {"notes": ["The valence and conduction bands overlap, by at least 0.38 eV."]}, "run_times": {"this_property": ["HSE06 single point with band energies (11 atoms, 105 k-points, bands at 17 k-points): 78 s on 16 vCPUs (Intel Xeon)."]}}